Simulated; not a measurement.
{"formula": "MgSiN2", "space_group": "Pna2_1", "property": "quasiparticle band gap", "method": {"name": "G₀W₀ from r²SCAN, without phonons or spin–orbit coupling", "program": "dft", "known_error": "In our tests on 44 semiconductors without heavy atoms, none an oxide, G₀W₀ from r²SCAN missed the measured band gap by 0.15 eV on average, and was more often too wide."}, "notes": ["Excitons absorb light below this gap: by some tens of meV in a covalent semiconductor, by up to several tenths of an eV in an oxide, and by 1 to 4 eV where molecular ions or separate groups, such as NO₂⁻ or VO₄³⁻, hold them.", "The DFT code gives the quasiparticle levels, and our own scripts extrapolate them in plane waves and k-points and interpolate them onto a denser mesh of k-points.", "Coordinates of k are in the reciprocal axes of the conventional cell."], "caution": "The crystal's structure or ground state is in some doubt; see the notes after the results.", "values": {"band_gap_eV": 6.28, "gap_type": "indirect", "valence_top_at": "zone-boundary point k = (0, 0.5, 0.5)", "conduction_bottom_at": "Γ", "least_direct_gap_eV": 6.73, "least_direct_gap_at": "Γ", "numerical_error_eV": 0.06, "quasiparticle_weight_at_valence_top": 0.8, "quasiparticle_weight_at_conduction_bottom": 0.83, "gap_between_the_same_states_in_r²SCAN_eV": 4.76, "gap_between_the_same_states_with_bare_exchange_eV": 12.9}, "measured": ["The measured least direct gap is 6.35 eV, at an unstated temperature, from a Tauc plot of transmittance, on a film (Hu et al., arXiv:2504.00875, 2025).", "A measured gap includes the effects of vibrations and of spin–orbit coupling, which usually narrow it, and an optical one is lower again by the exciton's binding. Where the gap is indirect, a value that isn't said to be direct or indirect may be the lowest direct gap.", "Measured: band gap 5.6 eV (wurtzite-type superstructure, orthorhombic, powder, X-ray absorption and emission spectroscopy).", "Measured: band gap 5.6 eV (X-ray emission and absorption).", "Measured on MgSiN2 (Pna21): smallest direct gap 6.35 eV (film, optical transmittance)."], "structure": {"cell": {"a": 5.271, "b": 6.454, "c": 4.985}, "sites": [["Mg", "4a", 0.0846, 0.1228, 0], ["Si", "4a", 0.0701, 0.6255, 0.0124], ["N", "4a", 0.0484, 0.5953, 0.3594], ["N", "4a", 0.1094, 0.1557, 0.423]], "relaxed_in": "r²SCAN", "starting_structure": "a calculated one from the Materials Project"}, "ground_state": {"method": "r²SCAN", "program": "dft", "energy_above_hull_meV_per_atom": 0, "band_gap_eV": 4.76, "magnetic_order": "none"}, "notes_on_the_results": {"notes": ["On 32 k-points, with the screening and the empty bands cut off at 100 eV, G₀W₀'s gap is an unconverged 5.99 eV. Extrapolating the mesh, from 16 and 32 points, changes that by −0.01 eV. Extrapolating the basis, by runs with harder PAW files and cutoffs of up to 260 eV on a coarser mesh, and by a remainder that is fitted to higher cutoffs in small cells, changes it by +0.30 eV. The numerical error is about ±0.06 eV, mostly from the basis.", "The remaining notes are on the crystal's structure and ground state.", "Learned potentials relaxed some other structures of this formula and put them higher, and DFT didn't calculate them, so one may still be lower."]}, "run_times": {"this_property": ["G₀W₀@r²SCAN quasiparticle energies with their ground state, 6 runs (16 atoms): from 25 s (4 k-points, 433 bands, 100 eV screening cutoff) to 7.8 min (4 k-points, 1,662 bands, 260 eV screening cutoff) on 4 vCPUs (AMD EPYC), summing to 19 min.", "r²SCAN single point with band energies (16 atoms, 72 k-points, bands at 7 k-points): 7 s on 4 vCPUs (AMD EPYC).", "Together these used 75 vCPU-minutes."]}}